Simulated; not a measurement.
{"material": "amorphous SiO₂/largely crystalline HfO₂ with an oxide layer of 50% Eu and 50% Rb", "family": "dipole layers between amorphous silica and largely crystalline hafnia", "design": {"dopant": "Eu", "codopant": "Rb", "share": 50}, "added_cations_1e14_per_cm2": {"Eu": 3.63, "Rb": 3.63}, "method": "Learned potentials made this structure. NEP89 quenched the two films, and PET-MAD relaxed them, and then, with every mass set to 25 u, melted the middle of the stack at 5000 K, held it at 3200 K for 4.5 ps, cooled it to 1400 K in 9 ps and then to 100 K, and relaxed it. r²SCAN in VASP at 420 eV (PAW, Γ point, dipole correction) then relaxed it for up to 12 steps, towards 0.12 eV/Å. Atoms tagged 0 stayed where the potentials put them, and those tagged 2 moved as one body. A threshold shift is the vacuum step of a blank, which is the same stack with a layer of HfO₂, less this stack's. The learned potential is poor for open 4f shells, so it melted Y in place of Eu, and only the DFT relaxation tells the two apart. There Eu is trivalent, with its 4f electrons held in the core, so their levels are left out of the gap. Our DFT code has no PAW file of Eu, Gd or Yb with 4f in the core, so VASP calculated these cells. The undoped ones are our DFT code's.", "check_against_measurements": "This method missed its check: for six elements, differences between mean shifts were 0.32 V off, where 0.25 was allowed and predicting no change gives 0.44. That supports a large change's direction, and not its size. The other quantities are unchecked. No measured shift was compared for Eu. No measured shift was compared for Rb.", "limits": "There is no silicon channel, gate metal or fixed charge, and the layer was put at the interface by hand. The potentials have no explicit long-range electrostatics. PET-MAD's energies favour large dipoles more than r²SCAN's do, so it probably exaggerates differences between layers. The slab's free faces can set its gap. The melt's height is fixed by an assumed volume for each oxide, which the added thickness mostly repeats.", "note": "This is one small glass. Its step scatters from glass to glass by 0.6 to 1.2 V, depending on the layer, so only the mean of many is a prediction. A state's shares are of its weight inside VASP's PAW spheres, and another division would give other shares.", "zero_of_the_shifts": "The blank only adds HfO₂ to HfO₂, which should shift nothing, yet its vacuum step lies 0.26 ± 0.05 V from that of the stack with no layer, for an unknown cause. So the zero of these shifts is unsure by about that much, and those from the blank were mostly more negative than the measured ones.", "threshold_shift_of_all_cells_V": {"mean": -1.35, "standard_error": 0.097, "cells": 124, "mean_from_the_stack_with_no_layer": -1.085}, "r2SCAN": {"vacuum_step_hafnia_less_silica_eV": 0.534, "slab_gap_eV": 3.595, "highest_filled_state_shares": {"O": 0.94, "Si": 0.0, "Hf": 0.06, "Rb": 0.0, "Eu": 0.0}, "lowest_empty_state_shares": {"O": 0.52, "Si": 0.26, "Hf": 0.04, "Rb": 0.04, "Eu": 0.14}, "threshold_shift_V": -1.589, "largest_force_left_eV_per_angstrom": 0.667, "dopants": {"Eu": {"effective_coordination_number": 5.03, "oxygen_bond_angstrom": 2.268, "share_of_its_oxygens_on_Si": 0.44, "share_of_its_oxygens_on_Hf": 0.56}, "Rb": {"effective_coordination_number": 6.23, "oxygen_bond_angstrom": 2.917, "share_of_its_oxygens_on_Si": 0.56, "share_of_its_oxygens_on_Hf": 0.48}}, "Si_O_Si_bridges": 44, "oxygens_on_one_Si": 8, "O_O_bonds": 0}, "structure_from_the_learned_potentials": {"cell_angstrom": [10.5, 10.5, 30.0], "elements": "O Si O O O Si Si Si Si O O Si O O Si O O Si O O O Si O O O O O Si Si Si O O O O O Si O Si O Si O O O Si Si O O O Si Si O O Si O Si O O O O O O Si O O Si O O O O O O Si Hf O O Hf O Hf O Hf O O Hf O Hf O O O O O Hf Hf Hf O O Hf O O O Hf O Hf O Hf O O O O Hf Hf Hf Hf O Hf O O O Hf O O O O O Hf O Hf O O O O Hf O O O O Hf O O O O O Hf O O Rb Eu Rb Eu Rb O O O Eu O O Eu Rb O O O", "tags": "0001011010000111101011011110001101000101110000011001111010000110010101112222112111222211111122212211222211112211122221122121221111122111212222111111111111111111", "positions_angstrom": [[9.705, 2.914, 5.568], [5.353, 4.503, 6.979], [2.316, 9.972, 6.093], [6.277, 3.651, 10.891], [0.91, 6.389, 7.909], [9.244, 6.001, 12.196], [6.521, 9.638, 11.118], [0.956, 6.766, 6.31], [1.566, 7.073, 11.958], [6.154, 0.969, 8.175], [7.594, 1.298, 6.006], [10.492, 2.656, 8.719], [0.578, 3.699, 7.623], [5.303, 9.81, 10.108], [5.101, 2.652, 11.424], [1.534, 7.221, 10.341], [1.748, 10.125, 10.757], [9.18, 1.547, 6.345], [7.377, 0.542, 11.152], [6.654, 5.392, 6.6], [1.285, 3.344, 11.813], [2.045, 10.005, 12.373], [1.204, 1.643, 9.097], [3.912, 5.387, 16.031], [8.069, 6.364, 13.202], [4.884, 1.215, 19.54], [9.5, 4.412, 12.41], [7.882, 5.614, 7.605], [3.874, 9.891, 6.63], [2.011, 6.292, 9.095], [0.09, 6.839, 12.58], [6.352, 6.227, 10.261], [5.508, 2.968, 6.462], [2.445, 5.718, 12.26], [10.183, 0.298, 5.995], [0.75, 9.684, 6.559], [4.953, 0.424, 5.927], [7.703, 7.105, 9.89], [9.308, 1.839, 7.944], [2.451, 4.374, 11.326], [2.252, 8.346, 12.655], [3.837, 3.662, 11.714], [0.666, 5.363, 5.486], [6.073, 1.426, 6.609], [3.725, 6.947, 6.792], [9.153, 5.271, 6.761], [5.13, 4.514, 8.6], [2.25, 4.816, 9.78], [10.171, 3.207, 11.599], [10.303, 4.247, 6.302], [4.221, 5.457, 6.335], [9.885, 3.352, 10.03], [0.798, 0.096, 9.547], [5.595, 2.131, 12.853], [6.319, 4.698, 9.682], [3.804, 10.355, 8.194], [9.573, 1.823, 12.179], [2.442, 7.147, 5.856], [4.506, 8.368, 6.555], [0.769, 9.697, 8.192], [0.193, 8.203, 6.093], [6.149, 1.778, 14.424], [6.094, 9.057, 12.559], [7.91, 7.113, 8.256], [4.909, 0.551, 9.144], [0.974, 0.115, 13.407], [7.689, 4.542, 8.826], [4.573, 1.75, 10.186], [3.37, 6.848, 8.388], [9.802, 0.104, 10.203], [8.941, 6.367, 10.642], [8.958, 0.42, 11.542], [0.944, 6.641, 24.075], [0.936, 2.638, 22.507], [0.944, 5.164, 22.691], [4.442, 1.387, 24.087], [7.888, 0.807, 19.933], [4.325, 3.633, 16.682], [2.693, 5.49, 24.507], [4.191, 2.932, 20.236], [2.699, 2.605, 16.582], [7.746, 1.587, 14.483], [6.191, 4.05, 22.981], [6.194, 0.238, 24.513], [0.94, 1.384, 24.087], [7.94, 10.417, 22.693], [7.694, 3.551, 18.545], [0.755, 6.654, 19.861], [5.238, 8.765, 18.375], [8.996, 9.853, 12.746], [0.93, 8.518, 20.238], [0.942, 4.778, 20.11], [7.942, 6.64, 24.078], [4.438, 7.887, 22.5], [0.942, 10.419, 22.686], [8.354, 2.724, 20.194], [2.69, 2.68, 24.461], [7.937, 2.64, 22.501], [6.973, 0.071, 17.35], [6.272, 10.447, 19.236], [6.194, 7.93, 24.455], [7.941, 1.388, 24.085], [4.443, 10.415, 22.698], [2.692, 4.048, 22.985], [9.758, 4.029, 20.896], [6.222, 3.755, 20.761], [10.018, 1.982, 19.171], [0.777, 4.322, 18.196], [6.192, 9.302, 22.983], [9.691, 9.304, 22.971], [4.488, 7.895, 20.256], [7.902, 7.687, 20.425], [10.448, 1.293, 16.553], [4.442, 6.634, 24.082], [2.686, 7.933, 24.452], [9.684, 2.684, 24.463], [7.938, 7.89, 22.492], [4.319, 7.056, 17.082], [2.822, 9.016, 20.802], [9.693, 5.495, 24.505], [4.441, 5.164, 22.692], [8.67, 9.149, 15.712], [9.692, 7.935, 24.442], [6.608, 5.148, 19.114], [4.438, 2.636, 22.502], [2.69, 9.301, 22.977], [9.577, 8.937, 20.884], [3.5, 6.875, 18.87], [4.781, 4.03, 18.566], [6.009, 6.6, 20.454], [7.076, 8.625, 16.925], [9.693, 0.24, 24.503], [6.192, 5.488, 24.506], [8.059, 8.691, 18.703], [6.313, 6.468, 17.479], [1.114, 2.439, 17.946], [2.687, 0.238, 24.506], [2.476, 2.239, 19.336], [7.941, 5.167, 22.69], [0.944, 7.889, 22.488], [6.189, 2.681, 24.456], [9.69, 4.052, 22.986], [7.577, 8.578, 10.466], [5.245, 0.564, 14.953], [2.676, 2.25, 13.976], [9.666, 0.492, 14.667], [3.077, 10.406, 17.628], [9.372, 0.097, 18.259], [5.391, 5.473, 13.484], [0.694, 9.58, 18.639], [8.343, 6.01, 19.598], [6.133, 8.057, 15.213], [4.444, 9.266, 14.184], [6.182, 9.128, 20.822], [3.486, 8.349, 15.91], [7.794, 8.376, 13.802], [8.597, 4.048, 16.034], [5.696, 3.125, 15.292], [3.49, 0.064, 12.707], [2.75, 4.297, 20.881]]}, "structure_after_r2SCAN": {"cell_angstrom": [10.5, 10.5, 30.0], "elements": "O Si O O O Si Si Si Si O O Si O O Si O O Si O O O Si O O O O O Si Si Si O O O O O Si O Si O Si O O O Si Si O O O Si Si O O Si O Si O O O O O O Si O O Si O O O O O O Si Hf O O Hf O Hf O Hf O O Hf O Hf O O O O O Hf Hf Hf O O Hf O O O Hf O Hf O Hf O O O O Hf Hf Hf Hf O Hf O O O Hf O O O O O Hf O Hf O O O O Hf O O O O Hf O O O O O Hf O O Rb Eu Rb Eu Rb O O O Eu O O Eu Rb O O O", "tags": "0001011010000111101011011110001101000101110000011001111010000110010101112222112111222211111122212211222211112211122221122121221111122111212222111111111111111111", "positions_angstrom": [[9.705, 2.914, 5.568], [5.353, 4.503, 6.979], [2.316, 9.972, 6.093], [6.318, 3.659, 10.876], [0.91, 6.389, 7.909], [9.217, 6.016, 12.192], [6.56, 9.659, 11.132], [0.956, 6.766, 6.31], [1.508, 7.114, 11.947], [6.154, 0.969, 8.175], [7.594, 1.298, 6.006], [10.492, 2.656, 8.719], [0.578, 3.699, 7.623], [5.333, 9.814, 10.114], [5.129, 2.698, 11.436], [1.487, 7.213, 10.322], [1.8, 10.116, 10.717], [9.18, 1.547, 6.345], [7.397, 0.575, 11.137], [6.654, 5.392, 6.6], [1.33, 3.304, 11.751], [2.121, 10.027, 12.342], [1.204, 1.643, 9.097], [4.676, 6.052, 16.114], [8.028, 6.335, 13.195], [5.704, 2.026, 19.428], [9.606, 4.464, 12.404], [7.882, 5.614, 7.605], [3.874, 9.891, 6.63], [2.011, 6.292, 9.095], [0.016, 6.94, 12.57], [6.337, 6.244, 10.24], [5.508, 2.968, 6.462], [2.349, 5.725, 12.243], [10.183, 0.298, 5.995], [0.75, 9.684, 6.559], [4.953, 0.424, 5.927], [7.699, 7.119, 9.886], [9.308, 1.839, 7.944], [2.45, 4.39, 11.303], [2.216, 8.371, 12.618], [3.874, 3.747, 11.652], [0.666, 5.363, 5.486], [6.073, 1.426, 6.609], [3.725, 6.947, 6.792], [9.153, 5.271, 6.761], [5.13, 4.514, 8.6], [2.258, 4.819, 9.754], [10.212, 3.249, 11.565], [10.303, 4.247, 6.302], [4.221, 5.457, 6.335], [9.901, 3.408, 10.0], [0.816, 0.096, 9.552], [5.604, 2.298, 12.912], [6.323, 4.707, 9.679], [3.804, 10.355, 8.194], [9.586, 1.894, 12.134], [2.442, 7.147, 5.856], [4.506, 8.368, 6.555], [0.769, 9.697, 8.192], [0.193, 8.203, 6.093], [6.281, 2.201, 14.488], [6.219, 9.092, 12.603], [7.91, 7.113, 8.256], [4.909, 0.551, 9.144], [1.074, 0.226, 13.334], [7.689, 4.542, 8.826], [4.616, 1.757, 10.205], [3.37, 6.848, 8.388], [9.821, 0.135, 10.2], [8.92, 6.344, 10.629], [8.979, 0.485, 11.538], [1.933, 7.467, 23.962], [1.925, 3.465, 22.394], [1.933, 5.99, 22.578], [5.431, 2.213, 23.974], [8.731, 1.634, 19.841], [4.731, 4.261, 16.775], [3.683, 6.317, 24.394], [5.267, 3.836, 20.095], [3.026, 3.523, 16.047], [7.855, 1.909, 14.401], [7.18, 4.877, 22.868], [7.183, 1.065, 24.401], [1.929, 2.21, 23.974], [8.929, 11.244, 22.58], [8.731, 4.336, 18.503], [1.829, 7.198, 19.822], [6.047, 9.564, 18.328], [9.073, 9.977, 12.765], [1.934, 9.074, 20.176], [1.928, 5.305, 19.855], [8.932, 7.466, 23.965], [5.428, 8.714, 22.387], [1.931, 11.245, 22.573], [9.366, 3.493, 20.126], [3.68, 3.507, 24.349], [8.926, 3.467, 22.389], [7.877, 0.769, 17.242], [7.137, 11.269, 19.126], [7.184, 8.756, 24.342], [8.93, 2.215, 23.973], [5.432, 11.242, 22.586], [3.681, 4.875, 22.873], [10.75, 4.808, 20.791], [7.167, 4.562, 20.656], [11.078, 2.663, 19.202], [1.207, 5.114, 17.947], [7.181, 10.128, 22.87], [10.68, 10.131, 22.859], [5.46, 8.662, 20.218], [8.85, 8.458, 20.37], [10.952, 1.949, 16.406], [5.432, 7.461, 23.969], [3.675, 8.759, 24.34], [10.674, 3.511, 24.35], [8.927, 8.716, 22.38], [5.118, 7.751, 17.065], [3.777, 9.765, 20.698], [10.682, 6.322, 24.392], [5.43, 5.99, 22.579], [9.204, 9.361, 15.559], [10.682, 8.762, 24.33], [7.624, 5.94, 19.034], [5.428, 3.463, 22.389], [3.68, 10.128, 22.865], [10.578, 9.701, 20.729], [4.49, 7.54, 18.912], [5.862, 4.814, 18.415], [7.001, 7.391, 20.37], [7.791, 9.254, 16.985], [10.682, 1.067, 24.39], [7.181, 6.315, 24.393], [8.853, 9.457, 18.664], [7.235, 7.232, 17.471], [1.704, 3.33, 17.55], [3.676, 1.065, 24.393], [3.499, 3.637, 18.577], [8.931, 5.994, 22.577], [1.933, 8.716, 22.376], [7.178, 3.508, 24.344], [10.679, 4.879, 22.873], [7.598, 8.591, 10.458], [5.344, 1.079, 15.155], [2.75, 2.3, 13.931], [9.84, 0.829, 14.694], [3.858, 11.229, 17.661], [10.342, 0.71, 18.382], [5.242, 5.794, 13.337], [1.683, 10.103, 18.553], [9.337, 6.816, 19.538], [6.478, 8.672, 15.458], [4.709, 9.707, 14.323], [7.127, 9.954, 20.717], [3.857, 8.883, 16.124], [8.032, 8.425, 13.868], [8.804, 4.424, 15.776], [5.947, 3.61, 15.285], [3.589, 0.079, 12.612], [3.729, 4.948, 20.796]]}, "run_times": ["melt and quench of 2 cells with the learned potential PET-MAD, 64 runs (160 atoms): 1,997 to 6,272 s each on 4 vCPUs (AMD EPYC, Intel Xeon).", "r²SCAN relaxation in VASP, 124 runs (160 atoms): 859 to 5,820 s each on 16 vCPUs (AMD EPYC, Intel Xeon).", "HSE06 single point in VASP, 4 runs (160 atoms): 1,174 to 1,704 s each on 16 vCPUs (AMD EPYC).", "r²SCAN relaxation in VASP, with no result as it passed its time limit: 24,004 s on 16 vCPUs (AMD EPYC)."]}